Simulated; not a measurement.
{"series": "Guests making the same hops into vacancies of amorphous Ta₇₅Si₂₅, in which only the guest changes", "guest": "Nb", "host": "amorphous Ta₇₅Si₂₅", "what": "One Nb atom on a site of Ta, hopping into a vacancy of that site's element beside it. A real glass needn't diffuse by vacancies, which can close up, above all when it's warm.", "method": "Plane-wave PAW DFT in our DFT code, in neutral cells at the host's own lattice, with a Gaussian smearing of 0.1 eV and no vibrational terms. r²SCAN relaxed the atoms to about 0.025 eV/Å, and ran climbing-image elastic bands to 0.06, at the one k-point (¼, ¼, ¼) and without the program's default test that a top has only one unstable direction. Its energies are single points with a search for lower electronic states, on a shifted 2×2×2 mesh, with a smooth cutoff centred on 510 eV, and are extrapolated to no smearing. PBEsol and RPBE have the same structures, scaled to the host's volume in that functional, with no relaxation or search of their own, so a very low barrier can come out negative. They start from r²SCAN's state, or for a foreign guest from V to Ni afresh, with a moment on it.", "search": "The learned potential PET-MAD-S 1.6 tried 24 random vacancies, each with up to three of its nearest like atoms. 19 stayed open at both ends of a hop with a barrier, and each took its easiest such hop. r²SCAN ran 12 of them for the host's own atom, and these are among those that it confirmed. So they aren't a fair sample of all its sites, and probably favour that atom over a guest. A guest starts from that atom's band. The potential also relaxed three bowed paths for it, and r²SCAN ran the lowest that went another way, if that was about as low. Other neighbours' hops, and the vacancy's way back round the guest, weren't tried.", "definitions": "The substitution energy is that of exchanging a host atom for the guest, with both elements as reservoirs. It and the binding count from any lower state to which the host relaxed once its atom was put back (host_settled_by_eV). A vacancy's formation energy is against its own element too. The binding is positive where the guest makes the vacancy cheaper to form. The barrier is the path's top over its start. The activation over the host's own atom is the guest's barrier, less that atom's on the same hop and less the binding. An element's reference is its crystal, relaxed in each functional: body-centred cubic Nb; body-centred cubic Ta. A rate is (kT/h) exp(−barrier/kT), with that prefactor assumed, for a guest that is already at the start. It ignores the hop back, and so is no rate of diffusion. Neighbours lie within 0.45 Å of the sum of the two covalent radii. Charges and volumes are Bader's, and are null where the program warned of unstable basins at or beside the guest, and for Be, whose charges proved erratic. Moments are Hirshfeld's, and in a host that is otherwise no magnet a small one on the cell alone may be an artefact. atoms_near lists those within 3.6 Å of the guest, by their x, y and z from it in Å. band is at the one k-point, and gives each image's distance of the guest from its start in Å, and its energy in eV. Of the other bands, an unfinished one was usually stopped as too high, so its top is no saddle, and one to no well ends under 0.05 eV below its top. band's_warnings are the program's own codes. estimated_change_at_a_relaxed_volume_eV comes from the pressures and the bulk modulus, and isn't included in any value.", "lab_check": "This sort of host hasn't been checked. In metallic glasses, changes between guests in the main method's mean activation over the host's own atom missed those in measured activation energies of diffusion by 105% of their size.", "known_errors": "Sites differ, and one guest's barriers in one host scatter by a median 60% of their mean. A missed path leaves a barrier too high. Twice as many bowed paths from another seed moved 48 barriers by a mean of 0.000 eV (0.0% of their mean size). Going from the one k-point to the mesh moved 1309 barriers of voids and vacancies by a mean of 0.05 eV (5% of their mean size), and a 3×3×3 mesh then moved 16 voids' barriers by a mean of 0.02 eV (1% of their mean size). VASP's r²SCAN, on the same structures, differed from 23 barriers by a mean of 0.005 eV (0.5% of their mean size). The test of a top's order left 13 voids' barriers unchanged, 12 of them in metallic glasses. Three more, in trial cells of nitrides, gave no comparison, as the repeat found a lower start. No larger cell was tried.", "the_host": {"cells": "3 periodic cells with no surface, chosen from four or five for a low energy and no strong Bragg peak, though so small a cell can be partly ordered or demixed. Learned potentials quenched them from the melt (NEP89, under 1 GPa, at about 4 and 60 K/ps). The learned PET-MAD-S 1.6 annealed each briefly and kept whichever of 770 or more local disturbances, swaps of unlike atoms among them, lowered it, and r²SCAN relaxed it to about zero stress. Such a glass can still settle further, and a deposited film can be more porous, less pure or crystalline.", "atoms_in_a_cell": {"Si": 25, "Ta": 75}, "in_r²SCAN_without_spin": {"density_g_cm3": 13.92, "one_cell's_rough_bulk_modulus_GPa": 210, "states_at_the_Fermi_level_per_eV_and_atom": 0.59, "mean_Bader_charges_e": {"Si": -1.31, "Ta": 0.44}}}, "over_the_hops": {"on_Ta_sites": {"substitution_energy_eV": {"count": 4, "mean": {"r²SCAN": -0.01, "PBEsol": -0.02, "RPBE": -0.03}, "r²SCAN's_range": [-0.07, 0.09], "r²SCAN's_standard_error": 0.03, "methods'_agreement_beyond_0.05_eV": {"on_each_member's_sign": {"agree": 2, "disagree": 0, "too_close_to_tell": 2}, "on_each_pair's_order": {"agree": 4, "disagree": 0, "too_close_to_tell": 2}}}, "binding_to_the_vacancy_eV": {"count": 3, "mean": {"r²SCAN": 0.06, "PBEsol": 0.04, "RPBE": 0.04}, "r²SCAN's_range": [0.03, 0.09], "r²SCAN's_standard_error": 0.02, "methods'_agreement_beyond_0.05_eV": {"on_each_member's_sign": {"agree": 1, "disagree": 0, "too_close_to_tell": 2}, "on_each_pair's_order": {"agree": 0, "disagree": 0, "too_close_to_tell": 3}}}, "barrier_eV": {"count": 3, "mean": {"r²SCAN": 0.52, "PBEsol": 0.46, "RPBE": 0.5}, "r²SCAN's_range": [0.31, 0.79], "r²SCAN's_standard_error": 0.14, "methods'_agreement_beyond_0.05_eV": {"on_each_member's_sign": {"agree": 3, "disagree": 0}, "on_each_pair's_order": {"agree": 3, "disagree": 0}}}, "activation_over_the_host's_own_atom_eV": {"count": 3, "mean": {"r²SCAN": -0.16, "PBEsol": -0.12, "RPBE": -0.12}, "r²SCAN's_range": [-0.19, -0.09], "r²SCAN's_standard_error": 0.03, "methods'_agreement_beyond_0.05_eV": {"on_each_member's_sign": {"agree": 3, "disagree": 0}, "on_each_pair's_order": {"agree": 2, "disagree": 0, "too_close_to_tell": 1}}}}}, "hops": [{"hop": 1, "cell": 1, "between_sites_of": "Ta", "no_barrier": "The guest hardly rests at its start, as its path rises by under 0.05 eV, on the band or in the single points.", "no_binding": "The pair falls from its start with hardly any barrier, so that is no resting place.", "substitution_energy_eV": {"r²SCAN": 0.09, "PBEsol": 0.06, "RPBE": 0.05}, "barrier_of_the_host's_own_atom_eV": {"r²SCAN": 0.08, "PBEsol": 0.02, "RPBE": 0.08}, "vacancy's_formation_energy_with_no_guest_eV": {"r²SCAN": 2.82, "PBEsol": 2.83, "RPBE": 2.61}, "in_r²SCAN": {"with_no_vacancy": {"distance_from_the_site_Å": 0.0, "neighbours": {"Si": {"count": 2, "shortest_Å": 2.56, "mean_Å": 2.57}, "Ta": {"count": 10, "shortest_Å": 2.63, "mean_Å": 2.93}}, "charge_e": 0.31, "volume_Å³": 15.6, "moment_μB": 0.0}, "at_the_start": {"neighbours": {"Si": {"count": 2, "shortest_Å": 2.69, "mean_Å": 2.82}, "Ta": {"count": 9, "shortest_Å": 2.8, "mean_Å": 3.14}}, "charge_e": 0.5, "volume_Å³": 18.1, "moment_μB": 0.0, "atoms_near": "Si -1.33 -1.20 -2.01; Ta 0.72 0.81 -2.58; Ta 2.09 1.79 0.51; Ta -2.07 -1.89 0.47; Ta 0.04 -0.98 2.69; Si 2.63 -0.47 -1.25; Ta -2.40 0.59 1.69; Ta -0.26 2.44 1.99; Si -2.18 2.43 -0.05; Ta 0.05 3.13 -1.31"}}}, {"hop": 2, "cell": 1, "between_sites_of": "Ta", "barrier_eV": {"r²SCAN": 0.45, "PBEsol": 0.39, "RPBE": 0.43}, "end_over_start_eV": {"r²SCAN": -0.8, "PBEsol": -0.95, "RPBE": -0.71}, "substitution_energy_eV": {"r²SCAN": -0.04, "PBEsol": -0.05, "RPBE": -0.06}, "binding_to_the_vacancy_eV": {"r²SCAN": 0.03, "PBEsol": 0.03, "RPBE": 0.02}, "activation_over_the_host's_own_atom_eV": {"r²SCAN": -0.19, "PBEsol": -0.14, "RPBE": -0.14}, "barrier_of_the_host's_own_atom_eV": {"r²SCAN": 0.61, "PBEsol": 0.51, "RPBE": 0.55}, "vacancy's_formation_energy_with_no_guest_eV": {"r²SCAN": 3.33, "PBEsol": 3.31, "RPBE": 3.03}, "log10_of_the_hop's_rate_per_s": {"100 °C": {"r²SCAN": 6.7, "PBEsol": 7.6, "RPBE": 7.0, "spread": 0.9}, "400 °C": {"r²SCAN": 9.7, "PBEsol": 10.2, "RPBE": 9.9, "spread": 0.5}}, "in_r²SCAN": {"with_no_vacancy": {"distance_from_the_site_Å": 0.0, "neighbours": {"Si": {"count": 3, "shortest_Å": 2.49, "mean_Å": 2.56}, "Ta": {"count": 11, "shortest_Å": 2.77, "mean_Å": 3.16}}, "charge_e": 0.61, "volume_Å³": 15.6, "moment_μB": 0.0}, "at_the_start": {"neighbours": {"Si": {"count": 3, "shortest_Å": 2.51, "mean_Å": 2.57}, "Ta": {"count": 10, "shortest_Å": 2.74, "mean_Å": 3.18}}, "charge_e": 0.63, "volume_Å³": 16.6, "moment_μB": 0.0, "atoms_near": "Si 2.05 0.35 1.39; Si -1.93 1.46 0.72; Si -1.34 -0.63 -2.22; Ta 0.56 -2.33 -1.33; Ta -2.83 -1.02 -0.09; Ta 0.99 -1.97 2.09; Ta 2.34 1.77 -0.88; Ta -1.71 -0.54 2.51; Ta 0.07 2.38 2.02; Ta -0.25 3.13 -1.05; Ta 3.08 -0.78 -1.12; Ta -2.63 1.57 -1.71; Ta -1.09 -3.32 0.75"}, "at_the_top": {"neighbours": {"Si": {"count": 4, "shortest_Å": 2.54, "mean_Å": 2.87}, "Ta": {"count": 9, "shortest_Å": 2.66, "mean_Å": 3.24}}, "charge_e": 0.58, "volume_Å³": 17.4, "moment_μB": 0.0, "atoms_near": "Si -1.83 -1.45 -0.99; Ta 2.21 1.36 0.60; Ta -0.56 2.69 0.25; Si -1.96 0.72 1.86; Ta 0.25 -2.79 0.11; Si 1.49 -0.28 2.62; Ta -2.95 0.91 -0.45; Si -1.36 1.80 -2.18; Ta 2.88 -1.28 0.22; Ta -2.90 -1.67 1.33"}, "moving_most_across_the_top": "the guest", "at_the_end": {"neighbours": {"Si": {"count": 3, "shortest_Å": 2.56, "mean_Å": 2.71}, "Ta": {"count": 10, "shortest_Å": 2.81, "mean_Å": 3.12}}, "charge_e": 0.6, "volume_Å³": 16.7, "moment_μB": 0.0}, "jump_Å": 2.75, "neighbours_left_behind": 7, "other_atoms_that_moved_over_1_Å": [], "band": [[0.0, 0.0], [0.2, 0.02], [0.7, 0.26], [1.0, 0.33], [1.5], [2.3, -0.06], [2.7, -0.78], [2.8, -0.89]], "moved_with_spin": false, "rise_in_the_cell's_pressure_from_start_to_top_GPa": -0.17, "estimated_change_at_a_relaxed_volume_eV": {"barrier": -0.01}}}, {"hop": 3, "cell": 2, "between_sites_of": "Ta", "barrier_eV": {"r²SCAN": 0.31, "PBEsol": 0.25, "RPBE": 0.32}, "end_over_start_eV": {"r²SCAN": -1.9, "PBEsol": -1.94, "RPBE": -1.82}, "substitution_energy_eV": {"r²SCAN": 0.0, "PBEsol": -0.02, "RPBE": -0.02}, "binding_to_the_vacancy_eV": {"r²SCAN": 0.09, "PBEsol": 0.07, "RPBE": 0.07}, "activation_over_the_host's_own_atom_eV": {"r²SCAN": -0.19, "PBEsol": -0.14, "RPBE": -0.15}, "barrier_of_the_host's_own_atom_eV": {"r²SCAN": 0.41, "PBEsol": 0.32, "RPBE": 0.41}, "vacancy's_formation_energy_with_no_guest_eV": {"r²SCAN": 3.22, "PBEsol": 3.25, "RPBE": 3.02}, "log10_of_the_hop's_rate_per_s": {"100 °C": {"r²SCAN": 8.7, "PBEsol": 9.6, "RPBE": 8.5, "spread": 1.1}, "400 °C": {"r²SCAN": 10.8, "PBEsol": 11.3, "RPBE": 10.7, "spread": 0.6}}, "in_r²SCAN": {"with_no_vacancy": {"distance_from_the_site_Å": 0.0, "neighbours": {"Si": {"count": 1, "shortest_Å": 2.47, "mean_Å": 2.47}, "Ta": {"count": 12, "shortest_Å": 2.58, "mean_Å": 3.02}}, "charge_e": 0.14, "volume_Å³": 16.1, "moment_μB": 0.0}, "at_the_start": {"neighbours": {"Si": {"count": 1, "shortest_Å": 2.47, "mean_Å": 2.47}, "Ta": {"count": 11, "shortest_Å": 2.58, "mean_Å": 3.04}}, "charge_e": 0.09, "volume_Å³": 17.8, "moment_μB": 0.0, "atoms_near": "Si -1.03 -0.70 -2.13; Ta 1.47 0.80 1.96; Ta 1.80 -2.07 0.24; Ta 1.44 -0.05 -2.38; Ta -1.51 -0.40 2.39; Ta 1.62 2.39 -0.34; Ta -1.38 -2.56 0.05; Ta -1.44 2.04 -1.60; Ta -2.97 -0.41 -0.40; Ta 3.40 0.12 -0.41; Ta 0.52 -2.81 -2.12"}, "at_the_top": {"neighbours": {"Si": {"count": 1, "shortest_Å": 2.59, "mean_Å": 2.59}, "Ta": {"count": 9, "shortest_Å": 2.46, "mean_Å": 2.99}}, "charge_e": 0.13, "volume_Å³": 18.6, "moment_μB": 0.0, "atoms_near": "Ta 1.70 0.16 1.77; Si -0.74 -1.18 -2.19; Ta -1.28 1.55 -1.85; Ta -1.24 -0.97 2.30; Ta 2.00 1.99 -0.47; Ta -2.75 -0.90 -0.56; Ta 1.69 -0.50 -2.46; Ta 1.94 -2.43 0.13; Ta -1.12 -3.03 -0.07"}, "moving_most_across_the_top": "the guest", "at_the_end": {"neighbours": {"Si": {"count": 3, "shortest_Å": 2.64, "mean_Å": 2.76}, "Ta": {"count": 11, "shortest_Å": 2.72, "mean_Å": 3.15}}, "charge_e": 0.56, "volume_Å³": 16.7, "moment_μB": 0.0}, "jump_Å": 2.74, "neighbours_left_behind": 7, "other_atoms_that_moved_over_1_Å": [], "band": [[0.0, 0.0], [0.6, 0.27], [1.0, 0.09], [1.5, -0.13], [2.1, -0.85], [2.5, -1.72], [2.7, -1.93]], "moved_with_spin": false, "rise_in_the_cell's_pressure_from_start_to_top_GPa": -0.22, "estimated_change_at_a_relaxed_volume_eV": {"barrier": -0.01}}}, {"hop": 4, "cell": 3, "between_sites_of": "Ta", "barrier_eV": {"r²SCAN": 0.79, "PBEsol": 0.73, "RPBE": 0.75}, "end_over_start_eV": {"r²SCAN": 0.15, "PBEsol": 0.14, "RPBE": 0.14}, "substitution_energy_eV": {"r²SCAN": -0.07, "PBEsol": -0.08, "RPBE": -0.09}, "binding_to_the_vacancy_eV": {"r²SCAN": 0.05, "PBEsol": 0.03, "RPBE": 0.03}, "activation_over_the_host's_own_atom_eV": {"r²SCAN": -0.09, "PBEsol": -0.07, "RPBE": -0.06}, "barrier_of_the_host's_own_atom_eV": {"r²SCAN": 0.83, "PBEsol": 0.76, "RPBE": 0.78}, "vacancy's_formation_energy_with_no_guest_eV": {"r²SCAN": 1.88, "PBEsol": 1.84, "RPBE": 1.73}, "log10_of_the_hop's_rate_per_s": {"100 °C": {"r²SCAN": 2.2, "PBEsol": 3.0, "RPBE": 2.8, "spread": 0.8}, "400 °C": {"r²SCAN": 7.2, "PBEsol": 7.7, "RPBE": 7.5, "spread": 0.5}}, "in_r²SCAN": {"with_no_vacancy": {"distance_from_the_site_Å": 0.0, "neighbours": {"Si": {"count": 4, "shortest_Å": 2.48, "mean_Å": 2.65}, "Ta": {"count": 10, "shortest_Å": 2.63, "mean_Å": 3.07}}, "charge_e": 0.56, "volume_Å³": 14.8, "moment_μB": 0.0}, "at_the_start": {"neighbours": {"Si": {"count": 4, "shortest_Å": 2.47, "mean_Å": 2.66}, "Ta": {"count": 9, "shortest_Å": 2.76, "mean_Å": 3.15}}, "charge_e": 0.67, "volume_Å³": 15.9, "moment_μB": 0.0, "atoms_near": "Si -0.25 -0.88 2.30; Si -0.31 -0.88 -2.43; Si 2.72 0.24 0.07; Ta 1.14 2.46 0.51; Si -0.55 2.38 -1.42; Ta -2.63 -0.64 1.06; Ta 1.77 1.05 -2.19; Ta -1.83 2.25 0.92; Ta 2.04 -1.76 -1.46; Ta -2.70 0.32 -1.49; Ta 1.88 -2.20 1.60; Ta 2.17 0.51 2.60"}, "at_the_top": {"neighbours": {"Si": {"count": 3, "shortest_Å": 2.48, "mean_Å": 2.71}, "Ta": {"count": 11, "shortest_Å": 2.7, "mean_Å": 3.27}}, "charge_e": 0.54, "volume_Å³": 16.8, "moment_μB": 0.0, "atoms_near": "Si -0.15 0.38 -2.45; Si 0.01 0.44 2.45; Ta 2.23 -0.66 -1.37; Ta -2.45 0.47 1.24; Ta 2.11 -1.09 1.78; Ta 0.48 -2.93 -0.10; Ta -2.42 1.39 -1.36; Si 2.87 1.31 0.20; Ta -2.16 -1.41 -1.90; Ta -0.42 -2.14 2.68; Ta 1.93 2.16 -2.02"}, "moving_most_across_the_top": "the guest", "at_the_end": {"neighbours": {"Si": {"count": 2, "shortest_Å": 2.63, "mean_Å": 2.74}, "Ta": {"count": 11, "shortest_Å": 2.65, "mean_Å": 3.12}}, "charge_e": 0.58, "volume_Å³": 16.5, "moment_μB": 0.0}, "jump_Å": 2.48, "neighbours_left_behind": 7, "other_atoms_that_moved_over_1_Å": [], "band": [[0.0, 0.0], [0.1, 0.15], [0.7, 0.64], [1.2, 0.79], [1.6, 0.73], [1.9, 0.58], [2.3, 0.28], [2.5, 0.14]], "moved_with_spin": false, "rise_in_the_cell's_pressure_from_start_to_top_GPa": -0.05, "estimated_change_at_a_relaxed_volume_eV": {"barrier": 0.0}}}], "run_times": ["r²SCAN relaxations and elastic bands in our DFT code, for a hop into a vacancy, 3 runs (99 atoms): 36 to 43 s each on one H200.", "searches for lower electronic states, and single points in r²SCAN, PBEsol and RPBE, in our DFT code, 6 runs (99 to 100 atoms): 44 to 132 s each on one H200.", "a search for paths on the learned potential PET-MAD-S 1.6, 4 runs (99 atoms): 391 to 604 s each on 4 vCPUs (AMD EPYC).", "r²SCAN relaxations and elastic bands in our DFT code, for a hop into a vacancy, 5 runs (99 atoms): 29 to 42 s each on one H100.", "searches for lower electronic states, and single points in r²SCAN, PBEsol and RPBE, in our DFT code, 9 runs (99 to 100 atoms): 50 to 146 s each on one H100.", "r²SCAN relaxations in our DFT code, of a guest on the host's site, 4 runs (100 atoms): 145 to 403 s each on 8 vCPUs (AMD EPYC, AMD EPYC 9755, Intel Xeon).", "r²SCAN relaxation of an element's crystal in our DFT code, 2 runs (1 atoms): 9 to 11 s each on 8 vCPUs (AMD EPYC).", "PBEsol relaxation of an element's crystal in our DFT code, 2 runs (1 atoms): 7 to 8 s each on 8 vCPUs (AMD EPYC).", "RPBE relaxation of an element's crystal in our DFT code, 2 runs (1 atoms): 6 to 9 s each on 8 vCPUs (AMD EPYC)."]}